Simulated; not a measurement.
{"formula": "Na2HgSnSe4", "space_group": "I-4", "property": "point defect", "of": {"defect": "Sn vacancy"}, "method": {"name": "r²SCAN+rVV10 supercell at one k-point, searched from several starting structures in PBEsol, corrected for its size, and set against HSE06's band edges", "program": "VASP 6.6.1, with our DFT code for the band edges and the permittivity, and pydefect 0.10.1 for the correction"}, "notes": ["Charges from +2 to −4 were calculated, in a supercell of 48 atoms whose images lie 11.9 Å apart. There, at one mean-value k-point, away from Γ, VASP relaxed nine defect structures with PBEsol, and then, with r²SCAN+rVV10, the best at each charge that the defect held. A relaxation stops, often at its first step in the second functional, once it is predicted to gain under 4 meV more in the first or 8 meV in the second, and that gain is counted. One that runs out of steps may have up to 50 meV left. The size correction (after Kumagai and Oba) uses a static permittivity of 9.8 to 15.0 by axis.", "The remaining notes are on the crystal's structure and ground state.", "The gap in r²SCAN+rVV10 is typically 20 to 30% too narrow, by our tests."], "caution": "Some of these results are doubtful; see the notes after them.", "structure": {"cell": {"a": 6.822, "c": 10.253}, "sites": [["Na", "2a", 0, 0, 0], ["Na", "2c", 0, 0.5, 0.25], ["Hg", "2b", 0, 0, 0.5], ["Sn", "2d", 0, 0.5, 0.75], ["Se", "8g", 0.2161, 0.2647, 0.6243]], "relaxed_in": "r²SCAN+rVV10", "starting_structure": "a calculated one, made by putting other elements into a structure from the Materials Project or the Crystallography Open Database and relaxing it with the learned potential PET-OMat"}, "values": {"stable_charges": null, "transition_levels": null, "formation_energy_with_fermi_level_at_valence_band_top_eV": null, "formation_energy_with_fermi_level_in_mid_gap_eV": null}, "ground_state": {"method": "r²SCAN+rVV10", "program": "our DFT code", "energy_above_hull_meV_per_atom": 45, "magnetic_order": "none"}, "notes_on_the_results": {"notes": ["The band edges are HSE06's, by our DFT code, 1.9 eV apart. Aligned by the mean electrostatic potential, HSE06's valence-band top lies 0.27 eV below r²SCAN+rVV10's, and its conduction-band bottom 0.21 eV above r²SCAN+rVV10's, whose gap is 1.45 eV with the supercell's settings. These values leave out spin–orbit coupling, which narrows the ground state's gap by 0.04 eV. Unless it is said below, a deep level stays put while those edges move, so its depth changes by that edge's shift.", "The defect's levels aren't settled, since at a charge of −2 and −4 the whole cell rearranged. Started from the same rearrangement, the perfect supercell falls by 0.27 eV in PBEsol, so at the search's rough settings the crystal itself isn't stable.", "These further numbers aren't settled. States at a charge of −2 and −4 aren't counted, since the whole cell rearranged. If they are counted, then by r²SCAN+rVV10's own states, at −2 and −4, the charge is −2 throughout the gap, and the uncounted state at a charge of −4 misses being stable by 0.03 eV. A rearranged cell's energy may include the 0.27 eV that the perfect supercell gains too. The formation energy in mid-gap is then 1.61 eV, under the conditions of growth that favour the defect most."], "on_the_method": {"known_error": "This sort of defect wasn't checked systematically, but donors' levels deeper than 0.1 eV were 0.4 eV from measured ones on average, and anion vacancies' 0.6 eV; formation energies were 0.5 eV off for Schottky and Frenkel pairs, nearly all in halides, and a like calculation of neutral oxygen vacancies was 0.8 eV off."}}, "run_times": {"this_property": ["Our DFT code, r²SCAN single point, 2 runs (8 atoms): 7 s (4×4×4 k-mesh) and 29 s (200 k-points) on 4 vCPUs (Intel Xeon).", "Our DFT code, r²SCAN single point with band energies, 2 runs (8 atoms, 4×4×4 k-mesh): 6 s (bands at 3 k-points) and 11 s (bands at 41 k-points) on 4 vCPUs (Intel Xeon).", "Our DFT code, HSE06 single point (8 atoms, 4×4×4 k-mesh): 44 s on 16 vCPUs (AMD EPYC).", "Our DFT code, r²SCAN single point with band energies (8 atoms, 75 k-points, bands at 4 k-points): 12 s on 4 vCPUs (Intel Xeon).", "Our DFT code, r²SCAN DFPT Γ-point phonons, permittivity and Born charges with their ground state (8 atoms, 5×5×5 k-mesh, further k-points of its own for the field's response): 40 s on 16 vCPUs (AMD EPYC).", "pydefect, finite-size charge corrections, 11 runs: 2 s each on 4 vCPUs, summing to 22 s.", "Its runs, timed or not, include those on the perfect crystal, and any on an element, but not those behind its hull of competing phases."]}}